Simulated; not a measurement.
{"formula": "Sc2(SeO3)2(SeO4)", "space_group": "P2_1/c", "property": "point defect", "of": {"defect": "S on O's site", "site": ["O", "4e", 0.2294, 0.5282, 0.4784]}, "method": {"name": "r²SCAN supercell at one k-point, searched from several starting structures in PBEsol, corrected for its size, and set against HSE06's band edges", "program": "VASP 6.6.1, with our DFT code for the band edges and the permittivity, and pydefect 0.10.1 for the correction", "known_error": "This sort of defect wasn't checked systematically, but donors' levels deeper than 0.1 eV were 0.4 eV from measured ones on average, and anion vacancies' 0.6 eV; formation energies were 0.5 eV off for Schottky and Frenkel pairs, nearly all in halides, and a like calculation of neutral oxygen vacancies was 0.8 eV off."}, "notes": ["An electron that might trap itself beside it wasn't sought. Only the nearest neighbours are listed, so longer bonds may be left out.", "The remaining notes are on the crystal's structure and ground state.", "The gap in r²SCAN is typically 20 to 30% too narrow, by our tests."], "caution": "Some of these results are doubtful; see the notes after them.", "structure": {"cell": {"a": 6.555, "b": 10.881, "c": 12.775, "beta": 104.01}, "sites": [["Sc", "4e", 0.1991, 0.1602, 0.409], ["Sc", "4e", 0.2688, 0.7093, 0.5368], ["Se", "4e", 0.1397, 0.6478, 0.7794], ["Se", "4e", 0.2869, 0.1039, 0.0454], ["Se", "4e", 0.3207, 0.5304, 0.1491], ["O", "4e", 0.0701, 0.1954, 0.0011], ["O", "4e", 0.0808, 0.2208, 0.7714], ["O", "4e", 0.0896, 0.5089, 0.815], ["O", "4e", 0.1236, 0.6305, 0.0864], ["O", "4e", 0.2294, 0.5282, 0.4784], ["O", "4e", 0.2734, 0.725, 0.8833], ["O", "4e", 0.2901, 0.6357, 0.6934], ["O", "4e", 0.3121, 0.0743, 0.5531], ["O", "4e", 0.4124, 0.1808, 0.9611], ["O", "4e", 0.4913, 0.1319, 0.3688]], "relaxed_in": "r²SCAN", "starting_structure": "a measured one from the Crystallography Open Database"}, "values": {"stable_charges": null, "transition_levels": null, "formation_energy_with_fermi_level_at_valence_band_top_eV": null, "formation_energy_with_fermi_level_in_mid_gap_eV": null}, "ground_state": {"method": "r²SCAN", "program": "our DFT code", "energy_above_hull_meV_per_atom": 0, "magnetic_order": "none"}, "notes_on_the_results": {"notes": ["Charges from +2 to −2 were calculated, in a supercell of 120 atoms whose images lie 12.7 Å apart. There, at one mean-value k-point, away from Γ, VASP relaxed 18 defect structures with PBEsol, and then, with r²SCAN, the best at each charge that the defect held. A relaxation stops, often at its first step in the second functional, once it is predicted to gain under 4 meV more in the first or 8 meV in the second, and that gain is counted. One that runs out of steps may have up to 50 meV left. The size correction (after Kumagai and Oba) uses a static permittivity of 6.9 to 11.3 by axis. Of three sites it is on the one that is lowest at a charge of 0, by 0.14 and 1.07 eV in PBEsol. Its other charges were started only there, and on another site its levels may differ. Of the ten sites that O has, only three were calculated.", "The band edges are HSE06's, by our DFT code, 5.7 eV apart. Aligned by the mean electrostatic potential, HSE06's valence-band top lies 0.61 eV below r²SCAN's, and its conduction-band bottom 0.59 eV above r²SCAN's, whose gap is 4.47 eV with the supercell's settings. Unless it is said below, a deep level stays put while those edges move, so its depth changes by that edge's shift.", "The defect's levels aren't settled, since at a charge of −2 a run didn't finish or didn't settle.", "The study goes on without counting those runs of the defect, so none of the numbers below is settled. As the Fermi level rises through the gap, the defect's charge goes from +2 to 0, then −2. (+2/0) lies 1.68 eV above the valence-band top and 3.99 eV below the conduction-band bottom. It takes more than one electron at once (negative U), and there the charge +1 lies 0.44 eV higher. (0/−2) lies 3.46 eV above the valence-band top and 2.20 eV below the conduction-band bottom. It takes more than one electron at once (negative U), and there the charge −1 lies 0.46 eV higher.", "At a charge of 0, it has 1 Se at 2.13 Å, where O had 1 Se at 1.67 Å, and lies 0.8 Å off the site. At a charge of +2, it has 1 O at 1.64 Å, where O had 1 Se at 1.67 Å (of which 1 Se is now 2.33 Å away), and lies 0.7 Å off the site, and one O atom has moved 0.9 Å towards the defect's site. At a charge of −2, it has 1 Se at 2.12 Å, where O had 1 Se at 1.67 Å, and lies 0.6 Å off the site, and 2 O atoms have moved 0.8 to 1.0 Å off their sites.", "Formation energy, not settled: 6.14 eV with the Fermi level in mid-gap (2.79 eV at the valence-band top and 1.74 eV at the conduction-band bottom), with chemical potentials, counted from the elements at 0 K, of −4.20 eV for S and −0.54 eV for O, in equilibrium with solid Sc₂(SeO₃)₃ from the Materials Project, solid Sc₂(SO₄)₃ from the Materials Project and solid Sc₂Se₅O₁₃ (structure by analogy). By these energies the crystal can't form from O₂ at 1000 K and 1 bar (−1.10 eV for O), so the growth that needs the least of that gas is taken, whether or not it is the best.", "At a charge of −2 the defect can capture a hole from the valence-band top, which frees 3.00 eV. Its luminescence isn't settled, since its levels aren't, so these numbers are only for information. The atoms then move, by 16.7 amu^½ Å in mass-weighted distance, and give 1.57 eV to phonons, so the emission peaks at 1.43 eV. Of that relaxation, 0.14 eV is the correction for the cell's size, mostly for the ions' polarisation beyond it. The motion and its forces are only those within the cell. By the forces that set off that motion, the phonons' mean energy is 32 meV, and so the Huang–Rhys factor is 48. That makes the band 0.53 eV wide at half its height in the cold, and 0.71 eV at 300 K. The two states' parabolas cross 0.33 eV up, which is the classical barrier to capture without light. Any error in HSE06's gap passes into these energies. This capture is at the level (−1/−2), 3.00 eV above the valence-band top and 2.66 eV below the conduction-band bottom. That isn't among the levels above, since the state at a charge of −1 misses being stable by 0.46 eV where it comes nearest. In that state, with one unpaired electron and 83% of the atoms' spin on two O and one Se, it has 1 Se at 2.13 Å, where O had 1 Se at 1.67 Å, and lies 0.9 Å off the site.", "At a charge of −2 at least one starting structure didn't settle, or rearranged the whole cell, and is left out."]}, "run_times": {"this_property": ["Our DFT code, r²SCAN single point (60 atoms, 16 k-points): 17 s on 16 vCPUs (AMD EPYC).", "Our DFT code, HSE06 single point with band energies (60 atoms, 6 k-points, bands at 4 k-points): 6.6 min on 32 vCPUs (AMD EPYC).", "Our DFT code, r²SCAN single point with band energies (60 atoms, 30 k-points, bands at 4 k-points): 25 s on 16 vCPUs (AMD EPYC).", "Our DFT code, r²SCAN DFPT Γ-point phonons, permittivity and Born charges with their ground state (60 atoms, 16 k-points, further k-points of its own for the field's response): 7.9 min on 16 vCPUs (AMD EPYC).", "pydefect, finite-size charge corrections, 17 runs: 2 to 4 s each on 4 vCPUs, summing to 46 s.", "Its runs, timed or not, include those on the perfect crystal, and any on an element, but not those behind its hull of competing phases."]}}